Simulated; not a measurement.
{"material": "A free film of antipolar orthorhombic (Pbca) ZrO2 with (100) faces, 5 layers of cations thick, at its crystal's own lattice, bare", "series": ["A free film of ZrO2 with faces that come from the fluorite cube's {100}, 5 layers of cations thick, at its crystal's own lattice, bare. What changes is the phase and its face.", "A free film of antipolar orthorhombic (Pbca) ZrO2 with (100) faces, at its crystal's own lattice, bare. What changes is the thickness.", "A free film of a compound in the phase antipolar orthorhombic (Pbca) with (100) faces, 5 layers of cations thick, at its crystal's own lattice, bare. What changes is the compound."], "method": "Plane-wave PAW DFT in VASP 6.6.1, with static nuclei and a 600 eV cutoff, on a neutral periodic film of Zr10O20 with 14 Å of vacuum and a dipole correction. It was cut from the crystal's r²SCAN+rVV10 structure (indexed on a cell of 10.068, 5.263 and 5.085 Å at 90.0°, 90.0° and 90.0°), with a face of 5.085 × 5.263 Å at 90.0°. Energies are on a 2×2 k-mesh that is shifted off Γ. Levels are on a 2×2 one with Γ, which can miss a band's edge, and so are HSE06's energies, as differences from r²SCAN+rVV10's. One-shot HSE06 is HSE06's energy and levels on r²SCAN+rVV10's orbitals, without self-consistency. There is no vibrational energy, substrate or electrode. The learned potential PET-MAD, with an electrostatic term of ours, relaxed 378 arrangements of a face on 1 cut between the layers of cations, with the inside held, and then 30 whole films. It also relaxed 9 starts made from the forms that like films take at another thickness or strain, in a smaller cell or in a like compound. With steps from PET-MAD, r²SCAN+rVV10 relaxed 9 structures, and this is the lowest that keeps the phase. The others ended -0.05, +0.08, +0.12, +0.56, +0.68, +0.69, -1.21 and -1.45 eV from it. No larger cell was searched, and no other phase unless this film or a like one fell into it. Every atom was free, with no symmetry. The other functionals' values are single points on that structure and on its crystal's. By our own marks, a film keeps its phase if at most a twentieth of its middle layers' bonds break, as few are new, and as vectors they lie within 0.35 Å of the crystal's on average. A bond that moves by over 1.2 Å counts as broken.", "known_errors": ["r²SCAN+rVV10's bare surface energies, as means over Wulff shapes, against 17 measured on oxides, nearly all by calorimetry on powders: 28% off on average (our mark is 25%), and 7 are too large in size; the changes between them are 79% off (mark 50%), and 37 of 49 go the right way. This missed our marks. The measurements disagree too: monoclinic ZrO2 has 3.45 J/m² by its heat of solution (Radha et al., 2009), and 1.93 by that of adsorbing water (Drazin and Castro, 2015).", "r²SCAN+rVV10's shifts of the outer atoms, against 18 from diffraction on TiO2, Al2O3, MgO and ZnO: 64% off on average (our mark is 40%), and 12 are too large in size; 16 of 18 have the right sign. This missed our marks.", "The crystals' ionisation energies in HSE06, one-shot or self-consistent, against 9 from photoemission on oxides and GaN: 7% off on average (our mark is 10%), and 3 are too large in size; the changes between them are 71% off (mark 50%), and 24 of 27 go the right way. This missed our marks.", "A search with twice the effort, from another seed, found a lower form, by over 0.02 J/m², in 0 of 40 bare films that keep their phase. The largest gain was 0.00 J/m², or 0% of their mean surface energy.", "The records give the forms so found, but a film with no such start may have missed as much.", "In PBEsol, Quantum ESPRESSO's energies for each area differ from VASP's by 1.1% on average, in 82 of our bare films.", "On average over the 319 of our bare ZrO2 films that had both, one-shot HSE06 differs from self-consistent HSE06 by 0.2% in the energy for each area, +0.05 eV (+0.6%) in the ionisation energy and +0.12 eV (+2.4%) in the gap."], "doubts": ["Some of these results are doubtful; see the notes after them."], "thickness_at_the_crystal's_density_nm": 1.26, "r²SCAN+rVV10_phase": "Of the 28 bonds that its middle has as cut, it has broken 1, and it has made 0 new. As vectors they lie 0.27 Å from the crystal's. The coordination there is 6.2. So it keeps its phase. It is only metastable, as another film that was found lies 1.45 eV a cell (145 meV per cation) lower in r²SCAN+rVV10, at the same lattice. Of the 28 bonds that that one's middle has as cut, it has broken 7, and it has made 3 new. As vectors they lie 0.85 Å from the crystal's. The coordination there is 6.4. So it has left its phase, as it was cut. Of the compound's crystals that we calculated, each turned and strained to fit, the nearest to its middle is monoclinic (P2₁/c), with the atoms a root-mean-square 0.15 Å off, and the next is non-polar orthorhombic (Pbcn), at 0.30 Å.", "energies": {"about": "The film's energy over that of its crystal, for the area of its two faces, so it's their mean.", "surface_energy_J_per_m2": {"r²SCAN+rVV10": 2.198, "r²SCAN": 1.934, "PBEsol": 1.836, "LDA": 2.118, "one-shot HSE06": 1.815, "HSE06": 1.811, "spread_as_percent_of_the_main_value": 18}, "the_compound's_usual_phase": "monoclinic (P2₁/c)", "the_film's_energy_over_that_phase's_crystal_meV_per_cation": {"r²SCAN+rVV10": 755.3, "r²SCAN": 686.0, "PBEsol": 654.3, "LDA": 734.1, "one-shot HSE06": 660.8, "HSE06": 660.3}, "its_own_crystal's_part_of_that_meV_per_cation": {"r²SCAN+rVV10": 21.0, "r²SCAN": 39.8, "PBEsol": 41.0, "LDA": 26.4, "one-shot HSE06": 54.5, "HSE06": 55.1}}, "r²SCAN+rVV10_stress": {"about": "The film's stress beyond its crystal's, as the mean of its two faces. It's positive where a face would shrink, and x is along the cell's first axis.", "surface_stress_N_per_m": {"xx": 0.14, "yy": 3.59, "xy": -3.2}}, "levels_eV": {"the_top's_vacuum_over_the_bottom's": {"r²SCAN+rVV10": 0.06, "r²SCAN": 0.06, "PBEsol": 0.04, "LDA": 0.05, "HSE06": 0.1}, "about_the_edges": "Against the vacuum beside each face. The film's own edges are its last filled and first empty levels, wherever in the film they lie. The crystal's edges are those of the bulk, placed by the mean potential at the middle layers' cations, so they leave out surface states and confinement.", "the_film's_own_edges": {"r²SCAN+rVV10": {"top": {"ionisation_energy": 7.39, "electron_affinity": 3.6}, "bottom": {"ionisation_energy": 7.32, "electron_affinity": 3.53}, "gap": 3.79}, "one-shot HSE06": {"top": {"ionisation_energy": 8.13, "electron_affinity": 3.15}, "bottom": {"ionisation_energy": 8.06, "electron_affinity": 3.08}, "gap": 4.98}, "HSE06": {"top": {"ionisation_energy": 8.11, "electron_affinity": 3.25}, "bottom": {"ionisation_energy": 8.01, "electron_affinity": 3.16}, "gap": 4.85}}, "the_crystal's_edges": {"r²SCAN+rVV10": {"top": {"ionisation_energy": 7.76, "electron_affinity": 3.4}, "bottom": {"ionisation_energy": 7.69, "electron_affinity": 3.33}, "gap": 4.35}, "one-shot HSE06": {"top": {"ionisation_energy": 8.51, "electron_affinity": 2.94}, "bottom": {"ionisation_energy": 8.44, "electron_affinity": 2.87}, "gap": 5.57}, "HSE06": {"top": {"ionisation_energy": 8.52, "electron_affinity": 3.04}, "bottom": {"ionisation_energy": 8.42, "electron_affinity": 2.94}, "gap": 5.48}}}, "r²SCAN+rVV10_structure": {"about": "Coordinations are Hoppe's effective ones, with their weighted bond lengths. An anion's charge is Bader's, with its hydrogens'. A face's anions are those down to 1.2 Å under its outer layer of cations.", "space_group_within_0.05_A": "P1", "its_cut_leaves_two_like_faces": false, "the_crystal": {"coordination": 6.8, "bond_A": 2.151, "bader_charge_e": 2.68, "anions": ["8 O on 3 cations at 2.12 Å, -1.33 e", "8 O on 4 cations at 2.19 Å, -1.35 e"]}, "layers_of_cations_from_the_top": {"coordination": [5.4, 6.8, 6.2, 6.4, 4.9], "bond_A": [2.087, 2.145, 2.134, 2.142, 2.077], "bader_charge_e": [2.58, 2.67, 2.67, 2.67, 2.6]}, "spacings_between_them_A": [2.282, 2.714, 2.531, 2.652], "their_changes_from_the_crystal's_percent": [-1.8, 0.2, 8.9, -2.1], "each_face's_anions_and_any_foreign_ones_inside": {"top": ["2 O on 2 cations at 1.99 Å, -1.23 e", "2 O on 4 cations at 2.23 Å, -1.37 e"], "bottom": ["2 O on 2 cations at 2.05 Å, -1.27 e", "1 O on 3 cations at 2.09 Å, -1.31 e", "1 O on 4 cations at 2.26 Å, -1.37 e"]}, "cell_A": [[5.085, 0.0, 0.0], [0.0, 5.263, 0.0], [0.0, 0.0, 26.2]], "fractional_positions": {"O": "0.4010 0.1653 0.7327; 0.9020 0.3543 0.7323; 0.9857 0.7801 0.6636; 0.4858 0.7384 0.6617; 0.4978 0.2569 0.6402; 0.9961 0.2541 0.6398; 0.1183 0.6333 0.5727; 0.6019 0.8755 0.5679; 0.6138 0.3855 0.5420; 0.1087 0.1372 0.5394; 0.9533 0.7144 0.4770; 0.5026 0.2305 0.4579; 0.4646 0.7407 0.4502; 0.0139 0.2551 0.4430; 0.9913 0.7814 0.3782; 0.5676 0.2560 0.3650; 0.5171 0.7477 0.3443; 0.0876 0.2183 0.3364; 0.0509 0.7067 0.2766; 0.5792 0.2112 0.2673", "Zr": "0.7283 0.0734 0.6952; 0.2279 0.4434 0.6941; 0.2399 0.9620 0.6081; 0.7403 0.5472 0.6070; 0.7589 0.0300 0.5043; 0.2471 0.4680 0.5036; 0.7501 0.5303 0.4131; 0.2901 0.0252 0.4016; 0.8160 0.9651 0.3092; 0.3421 0.4536 0.3031"}}, "notes_on_the_results": {"doubts": ["Any faces with which it leaves its phase are passed over, so its faces needn't be those that it has at other thicknesses.", "No barrier towards the lower film was calculated, so this one may only rest on a shoulder on the way there."]}, "run_times": ["a crystal's r²SCAN+rVV10 relaxation in VASP, with steps from PET-MAD, 10 runs (12 to 24 atoms): 274 to 1,537 s each on 16 vCPUs (AMD EPYC, Intel Xeon).", "a search of the faces with the learned potential PET-MAD, 2 runs (30 atoms): 382 to 637 s each on 16 vCPUs (Intel Xeon).", "a film's r²SCAN+rVV10 relaxation in VASP, with steps from PET-MAD, 9 runs (30 atoms): 329 to 815 s each on 16 vCPUs (AMD EPYC, Intel Xeon).", "relaxations with the learned potential PET-MAD, 2 runs (30 atoms): 35 to 86 s each on 8 vCPUs (Intel Xeon).", "a film's single points in VASP, in r²SCAN+rVV10, r²SCAN, PBEsol and the LDA, with Bader's charges by critic2 (30 atoms): 287 s on 16 vCPUs (Intel Xeon).", "a film's one-shot HSE06 single point in VASP, after one in r²SCAN+rVV10 (30 atoms): 205 s on 16 vCPUs (Intel Xeon).", "a film's HSE06 single point in VASP, after one in r²SCAN+rVV10 (30 atoms): 2,172 s on 16 vCPUs (AMD EPYC).", "a crystal's single points in VASP, in r²SCAN+rVV10, r²SCAN, PBEsol and the LDA, with Bader's charges by critic2 (24 atoms): 333 s on 8 vCPUs (AMD EPYC).", "a crystal's one-shot HSE06 single point in VASP, after one in r²SCAN+rVV10, 2 runs (24 atoms): 216 to 330 s each on 16 vCPUs (AMD EPYC).", "a crystal's HSE06 single point in VASP, after one in r²SCAN+rVV10, 3 runs (12 to 24 atoms): 1,148 to 4,087 s each on 32 vCPUs (AMD EPYC).", "a crystal's single points in VASP, in r²SCAN+rVV10, r²SCAN, PBEsol and the LDA, with Bader's charges by critic2, 2 runs (12 to 24 atoms): 179 to 523 s each on 16 vCPUs (AMD EPYC).", "a crystal's one-shot HSE06 single point in VASP, after one in r²SCAN+rVV10 (12 atoms): 197 s on 8 vCPUs (AMD EPYC).", "a crystal's r²SCAN+rVV10 relaxation in VASP, with steps from PET-MAD, 2 runs (12 atoms): 330 to 446 s each on 8 vCPUs (Intel Xeon)."]}